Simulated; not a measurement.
{"formula": "Tl2ZrSe3", "space_group": "P2_1/m", "property": "band gap", "method": {"name": "HSE06, without phonons or spin–orbit coupling, but for the values that name the coupling", "program": "dft"}, "notes": ["HSE06's band edges were sought on its k-mesh, at points where the ground state's bands lie at or near their edges, and where its own levels pointed to a narrower gap. So a place that symmetry doesn't fix is usually taken from those bands, and is only rough.", "The change that spin–orbit coupling makes to the gap is from HSE06 made self-consistent with it.", "Coordinates of k are in the reciprocal axes of the conventional cell."], "values": {"band_gap_eV": 0.84, "gap_type": "indirect, but nearly direct", "valence_top_at": "zone-boundary point k = (0.5, 0, −0.5)", "conduction_bottom_at": "near k = (0.25, 0, 0.32)", "least_direct_gap_eV": 0.87, "least_direct_gap_at": "zone-boundary point k = (0.5, 0, −0.5)", "band_gap_with_spin_orbit_eV": 0.8, "gap_type_with_spin_orbit": "indirect", "least_direct_gap_with_spin_orbit_eV": 0.83}, "structure": {"cell": {"a": 8.101, "b": 3.915, "c": 10.643, "beta": 96.83}, "sites": [["Tl", "2e", 0.0659, 0.25, 0.1581], ["Tl", "2e", 0.7487, 0.25, 0.5036], ["Zr", "2e", 0.4085, 0.25, 0.8335], ["Se", "2e", 0.1279, 0.25, 0.6887], ["Se", "2e", 0.4504, 0.25, 0.2912], ["Se", "2e", 0.6946, 0.25, 0.0134]], "relaxed_in": "r²SCAN+rVV10", "starting_structure": "a calculated one from the Materials Cloud three-dimensional crystals database, as copied in the data set Massive Atomic Diversity"}, "ground_state": {"method": "r²SCAN+rVV10", "program": "dft", "energy_above_hull_meV_per_atom": 0, "band_gap_eV": 0.56, "band_gap_with_spin_orbit_eV": 0.53, "magnetic_order": "none"}, "notes_on_the_results": {"notes": ["At their nearest, the two edges' k-points lie 0.23 Å⁻¹ apart.", "The coupling changes the ground state's gap, and its direct gaps on average, by so little that the bands are taken not to be inverted by it."], "on_the_method": {"known_error": "In our tests on 27 semiconductors to which it gave under 1 eV, HSE06 missed the measured gap by 0.2 eV on average."}}, "run_times": {"this_property": ["HSE06 single point with band energies, 3 runs (12 atoms): from 24 s (18 k-points, bands at 7 k-points) to 48 s (48 k-points, bands at 5 k-points) on 16 vCPUs (AMD EPYC), summing to 1.7 min.", "HSE06+SOC single point with band energies (12 atoms, 30 k-points, bands at 3 k-points): 4.9 min on 16 vCPUs (AMD EPYC).", "Together these used 1.8 vCPU-hours."]}}